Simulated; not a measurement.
{"formula": "ZnC8O4F4·4H2O", "space_group": "P-1", "property": "relaxed structure and formation energy", "method": {"name": "r²SCAN+rVV10", "program": "dft", "known_error": "On molecular and organic crystals with hydrogen in our tests, none with a Hubbard U, it put 14 formation energies 0.1 eV per atom below their measured enthalpies, and made volumes 5% too small, on average. Its competing phases and elements may have used one too. Put on one zero, their energies agreed within 0.13 meV per atom in nine of ten, but about one magnetic run in fifty ended in another state."}, "notes": ["The hull is built from a list of measured and predicted phases of these elements, in the same method. Most of those were relaxed by a learned potential and then loosely by DFT, which in a few left the potential's cell as it was.", "The formation energy leaves out zero-point energy, which matters with so much hydrogen.", "A label such as H1 counts that element's sites, in the structure's order.", "The formation energy is relative to hcp Zn, H₂ molecules, graphite, O₂ molecules and F₂ molecules.", "Our list of phases has no other structure of this formula, so none was compared.", "The gap in r²SCAN+rVV10 is typically 20 to 30% too narrow, by our tests."], "structure": {"cell": {"a": 5.04, "b": 6.481, "c": 8.954, "alpha": 73.26, "beta": 91.04, "gamma": 74.15}, "sites": [["Zn", "1a", 0, 0, 0], ["H", "2i", 0.1604, 0.1773, 0.209], ["H", "2i", 0.1853, 0.5916, 0.0847], ["H", "2i", 0.3138, 0.6596, 0.9277], ["H", "2i", 0.4225, -0.0049, 0.1815], ["C", "2i", 0.1843, 0.3673, 0.7638], ["C", "2i", 0.3421, 0.438, 0.6265], ["C", "2i", 0.3838, 0.3272, 0.513], ["C", "2i", 0.4593, 0.6134, 0.6087], ["O", "2i", 0.0204, 0.5201, 0.8052], ["O", "2i", 0.2283, 0.1586, 0.8269], ["O", "2i", 0.2207, 0.0366, 0.1837], ["O", "2i", 0.2927, 0.6925, 0.0263], ["F", "2i", 0.2669, 0.165, 0.5168], ["F", "2i", 0.4297, 0.7276, 0.7135]], "relaxed_in": "r²SCAN+rVV10", "before_relaxation": {"source": "a measured one from the Crystallography Open Database", "space_group": "P-1", "cell": {"a": 5.194, "b": 6.42, "c": 9.384, "alpha": 73.02, "beta": 88.35, "gamma": 76.35}, "sites": [["Zn", "1a", 0, 0, 0], ["H", "2i", 0.164, 0.132, 0.225], ["H", "2i", 0.184, 0.608, 0.075], ["H", "2i", 0.296, 0.686, 0.927], ["H", "2i", 0.391, 0.011, 0.169], ["C", "2i", 0.1841, 0.3653, 0.7596], ["C", "2i", 0.3476, 0.434, 0.6255], ["C", "2i", 0.3769, 0.3287, 0.5136], ["C", "2i", 0.4709, 0.6077, 0.607], ["O", "2i", 0.022, 0.5189, 0.7942], ["O", "2i", 0.2262, 0.1593, 0.8273], ["O", "2i", 0.2268, 0.0415, 0.1662], ["O", "2i", 0.2729, 0.6995, 0.0138], ["F", "2i", 0.2534, 0.1649, 0.5209], ["F", "2i", 0.4537, 0.7167, 0.7108]]}}, "values": {"formation_energy_eV_per_atom": -1.009, "energy_above_hull_meV_per_atom": 202, "cohesive_energy_eV_per_atom": 4.75, "band_gap_eV": 3.54, "gap_is_direct": true, "least_direct_gap_eV": 3.54, "density_g_per_cm3": 2.31, "volume_Å3_per_atom": 9.24, "magnetic_order": "none", "dimensions_of_bonding": 1, "is_polar": false, "nearest_neighbours_Å": {"H–O": 0.97, "C–O": 1.26, "C–F": 1.33, "C–C": 1.38, "Zn–O": 2.07}, "neighbours": {"Zn": "6 O (2 at 2.07, 2 at 2.08 and 2 at 2.14 Å) [ZnO₆ octahedron, angles 87 to 93°]", "H1 and H4": "1 O at 0.97 to 0.98 Å, facing 1 O at 1.78 to 1.89 Å (O–H···O 162°)", "H2": "1 O at 1.00 Å, facing 1 O at 1.61 Å (O–H···O 166°)", "H3": "1 O at 0.97 Å, facing 1 F at 1.98 Å (O–H···F 150°)", "C1": "2 O at 1.26 Å (126° apart) and 1 C at 1.51 Å", "C2": "3 C (2 at 1.39 and 1 at 1.51 Å)", "C3 and C4": "1 F at 1.33 to 1.34 Å and 2 C at 1.38 to 1.39 Å", "O1": "1 C at 1.26 Å", "O2": "1 C at 1.26 Å and 1 Zn at 2.14 Å (C–O–Zn 127°)", "O3 and O4": "2 H at 0.97 to 1.00 Å (105 to 109° apart) and 1 Zn at 2.07 to 2.08 Å", "F1 and F2": "1 C at 1.33 to 1.34 Å"}, "lowest_mixture_of_other_formulas": [{"formula": "(H3O)F", "space_group": "Pnma", "share_of_atoms": 0.345, "formation_energy_eV_per_atom": -1.363, "structure_is_from": "the Materials Project"}, {"formula": "CO2", "space_group": "Pa-3", "share_of_atoms": 0.259, "formation_energy_eV_per_atom": -1.384, "structure_is_from": "the Materials Project"}, {"formula": "C", "share_of_atoms": 0.19}, {"formula": "ZnF2·4H2O", "space_group": "Pca2_1", "share_of_atoms": 0.129, "formation_energy_eV_per_atom": -1.391, "structure_is_from": "the Materials Project"}, {"formula": "ZnF2", "space_group": "P4_2/mnm", "share_of_atoms": 0.078, "formation_energy_eV_per_atom": -2.619, "structure_is_from": "the Materials Project"}], "energy_above_that_mixture_meV_per_atom": 202}, "measured": ["Measured at an unlisted temperature: a = 5.194 Å, b = 6.420 Å, c = 9.384 Å, α = 73.02°, β = 88.35° and γ = 76.35° (Seidel et al., Crystal Growth & Design, 2011; COD 4501253). The relaxed volume is 7.8% smaller. In the measured cell, the relaxed fractional coordinates put every atom but H within 0.17 Å of its measured place, and every H within 0.29 Å. A measured place of H is often rough, above all where it was found with X-rays, which hardly see H and put it too near the atom that it is bonded to.", "Measured: volume 10.02 Å³/atom (293 K, diffraction)."], "notes_on_the_results": {"notes": ["DFT reaches this structure both by itself and after a learned potential has taken the relaxation's first steps. No distortion of lower symmetry was looked for, except any that an order of spins or orbitals brings, so the crystal may be unstable against one.", "Its volume ends 8% smaller than in the measured structure from which it began. The calculation leaves out thermal and zero-point expansion.", "The strongest bonds, judged by their lengths, form chains, and the shortest contact between those is H–O at 1.78 Å. Between atoms other than H it is O–O at 2.73 Å.", "No moments survive from a start with parallel spins.", "The band gap is direct, at the zone-boundary point k = (0.5, 0.5, 0). Here k is in the reciprocal axes of the conventional cell."]}, "run_times": {"relaxation_and_ground_state": ["The learned potential PET-MAD, first guess at the structure, which DFT may not use (29 atoms): 14 s on 4 vCPUs (Intel Xeon).", "r²SCAN+rVV10 single point, 2 runs (29 atoms, spin-polarised): 7 s (36 k-points) and 10 s (40 k-points) on 16 vCPUs (AMD EPYC).", "r²SCAN+rVV10 relaxation, 4 runs (29 atoms): from 9 s (24 k-points, 5 steps) to 21 s (40 k-points, 11 steps) on 16 vCPUs (AMD EPYC), summing to 64 s.", "r²SCAN+rVV10 single point with band energies, 2 runs (29 atoms, 48 k-points): 7 s (bands at 7 k-points) and 15 s (bands at 101 k-points) on 16 vCPUs (AMD EPYC).", "Together these used 28 vCPU-minutes."]}}